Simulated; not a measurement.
{"formula": "AgAu6Ge", "space_group": "P4/mmm", "property": "plasma frequency and Fermi velocity", "method": {"name": "r²SCAN", "program": "The DFT code and BoltzTraP2 26.3.1", "known_error": "In our tests on 28 metals, its plasma frequencies missed the measured ones by 13% in the median and were mostly too high, most of all in the magnets Fe and FeSn, at 1.7 and 2.6 times the measured."}, "notes": ["BoltzTraP2 interpolated the bands from 354 irreducible k-points. The sums over the Fermi surface are at 300 K, without spin–orbit coupling. The plasma frequency is Drude's, unscreened. All electrons are taken to have one mean free path λ, which isn't calculated. Correlations that make electrons heavier are left out."], "structure": {"cell": {"a": 4.111, "c": 8.338}, "sites": [["Ag", "1a", 0, 0, 0], ["Au", "1c", 0.5, 0.5, 0], ["Au", "1d", 0.5, 0.5, 0.5], ["Au", "4i", 0, 0.5, 0.2485], ["Ge", "1b", 0, 0, 0.5]], "relaxed_in": "r²SCAN", "starting_structure": "a calculated one from the Alexandria database"}, "values": {"plasma_frequency_eV": 5.73, "rms_fermi_velocity_1e5_m_per_s": 8.56, "resistivity_times_mean_free_path_1e-16_ohm_m2": 13.4, "lowest_plasma_frequency_eV": 5.71, "highest_plasma_frequency_eV": 5.77, "resistivity_times_mean_free_path_along_best_axis_1e-16_ohm_m2": 13.4, "resistivity_times_mean_free_path_along_worst_axis_1e-16_ohm_m2": 13.4}, "ground_state": {"method": "r²SCAN", "program": "dft", "energy_above_hull_meV_per_atom": 92, "magnetic_order": "none"}, "notes_on_the_results": {"notes": ["The plasma frequency is 5.71 eV in the ab plane and 5.77 along c, with a root mean square of 5.73. On their own k-mesh, these sums have 0.30 states per eV and atom at the Fermi level."]}, "run_times": {"this_property": ["r²SCAN single point with band energies, 2 runs (8 atoms, 294 k-points): 14 s (bands at 65 k-points) and 15 s (bands at 147 k-points) on 4 vCPUs (AMD EPYC).", "r²SCAN single point with band energies, 3 runs (8 atoms, 294 k-points): from 12 s (bands at 354 k-points) to 16 s (bands at 320 k-points) on 16 vCPUs (AMD EPYC), summing to 43 s.", "BoltzTraP2, band interpolation and Boltzmann transport, 3 runs (8 atoms, 5 bands): from 10 s (65 irreducible k-points) to 10 s (354 irreducible k-points) on 4 vCPUs (AMD EPYC), summing to 30 s.", "Together these used 15 vCPU-minutes."]}}